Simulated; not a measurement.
{"formula": "Mn2TaGa", "space_group": "P4/mmm", "property": "relaxed structure and formation energy", "method": {"name": "r²SCAN", "program": "dft", "known_error": "On magnetic metals in our tests, it missed measured formation enthalpies by 0.08 eV per atom and volumes by 2% on average. Its competing phases and elements may have used any of our builds. Put on one zero, their energies agreed within 0.13 meV per atom in nine of ten, but about one magnetic run in fifty ended in another state."}, "notes": ["A learned potential took the relaxation's first steps, and DFT finished it. No distortion of lower symmetry was looked for, except any that an order of spins or orbitals brings, so the crystal may be unstable against one.", "The values with spin–orbit coupling rest on a further run, with no atom moved and the spins started along c. All the others leave it out.", "The hull is built from a list of measured and predicted phases of these elements, in the same method. Most of those were relaxed by a learned potential and then loosely by DFT, which in a few left the potential's cell as it was.", "In our tests the cohesive energies of 22 transition metals missed by 0.4 eV per atom on average, and a compound carries its elements' errors in proportion.", "The states at the Fermi level are averaged over about 0.1 eV.", "The magnetic orders were compared without spin–orbit coupling, which is strong on Ta, and can change which is lowest.", "r²SCAN can give a metal moments that are too large, or that the real one lacks, and can choose the wrong order."], "values": {"formation_energy_eV_per_atom": -0.121, "energy_above_hull_meV_per_atom": 98, "cohesive_energy_eV_per_atom": 4.43, "band_gap_eV": 0.0, "states_at_fermi_level_per_eV_per_atom": 0.47, "unenhanced_sommerfeld_coefficient_mJ_per_K2_per_mol_of_atoms": 1.1, "density_g_per_cm3": 10.43, "volume_Å3_per_atom": 14.36, "magnetic_order": "ferrimagnetic", "kind_of_order_is_decided_in_this_method": true, "net_moment_μB_per_formula_unit": 4.19, "formation_energy_with_spin_orbit_eV_per_atom": -0.125, "band_gap_with_spin_orbit_eV": 0.0, "states_at_fermi_level_with_spin_orbit_per_eV_per_atom": 0.5, "dimensions_of_bonding": 3, "is_polar": false, "nearest_neighbours_Å": {"Mn–Ga": 2.66, "Mn–Ta": 2.66}, "neighbours": {"Mn": "4 Ta at 2.66 Å, 4 Ga at 2.66 Å and 4 Mn at 2.98 Å", "Ta": "8 Mn at 2.66 Å, 4 Ga at 2.98 Å and 2 Ta at 3.24 Å", "Ga": "8 Mn at 2.66 Å and 4 Ta at 2.98 Å"}, "shortest_distances_of_other_pairs_Å": {"Ga–Ga": 3.24}, "lowest_mixture_of_other_formulas": [{"formula": "Mn3Ga", "space_group": "I4/mmm", "share_of_atoms": 0.556, "formation_energy_eV_per_atom": -0.172, "structure_is_from": "the Materials Project"}, {"formula": "Ta3Ga2", "space_group": "P4/mbm", "share_of_atoms": 0.278, "formation_energy_eV_per_atom": -0.364, "structure_is_from": "the Materials Project"}, {"formula": "TaMn", "space_group": "Pm-3m", "share_of_atoms": 0.167, "formation_energy_eV_per_atom": -0.131, "structure_is_by_analogy": true}], "energy_above_that_mixture_meV_per_atom": 98}, "structure": {"cell": {"a": 4.208, "c": 3.243}, "sites": [["Mn", "2e", 0, 0.5, 0.5], ["Ta", "1a", 0, 0, 0], ["Ga", "1c", 0.5, 0.5, 0]], "relaxed_in": "r²SCAN", "before_relaxation": {"source": "a calculated one from the Alexandria database", "space_group": "P4/mmm", "cell": {"a": 4.134, "c": 3.166}, "sites": [["Mn", "2e", 0, 0.5, 0.5], ["Ta", "1a", 0, 0, 0], ["Ga", "1c", 0.5, 0.5, 0]]}}, "notes_on_the_results": {"notes": ["The formation energy is relative to antiferromagnetic δ-Mn (lower in r²SCAN than its usual form), bcc Ta and α-Ga.", "Another structure of this formula, one from the Materials Project in space group Fm-3m, lies 30 meV per atom below the crystal. That structure has a formation energy of −0.151 eV per atom and 14.6 Å³ per atom, and is listed with 4 atoms in its primitive cell. On its own mesh of k-points, that structure's gap is zero in r²SCAN."]}, "run_times": {"relaxation_and_ground_state": ["The learned potential PET-OMat, first guess at the structure, which DFT may not use (4 atoms): 7 s on 4 vCPUs (Intel Xeon).", "r²SCAN single point, 7 runs (4 atoms, spin-polarised): from 8 s (160 k-points) to 17 s (576 k-points, light settings) on 4 vCPUs (AMD EPYC), summing to 85 s.", "r²SCAN relaxation, 3 runs (4 atoms, spin-polarised): from 12 s (686 k-points, 4 steps) to 17 s (588 k-points, 9 steps) on 4 vCPUs (AMD EPYC), summing to 45 s.", "r²SCAN relaxation, 7 runs (spin-polarised): from 11 s (4 atoms, 3,388 k-points, 5 steps) to 36 s (16 atoms, 243 k-points, 10 steps) on 16 vCPUs (AMD EPYC), summing to 2.3 min.", "r²SCAN single point, 23 runs: from 6 s (4 atoms, 588 k-points, light settings) to 26 s (16 atoms, 144 k-points, spin-polarised, light settings) on 4 vCPUs (AMD EPYC), summing to 5.4 min.", "r²SCAN single point (16 atoms, 972 k-points, spin-polarised): 33 s on 16 vCPUs (AMD EPYC).", "r²SCAN single point with band energies (4 atoms, 3,388 k-points, bands at 333 k-points, spin-polarised): 12 s on 16 vCPUs (AMD EPYC).", "r²SCAN single point with density of states (4 atoms, 2,662 k-points, spin-polarised): 24 s on 4 vCPUs (AMD EPYC).", "r²SCAN+SOC single point with density of states (4 atoms, 2,662 k-points): 19 s on 16 vCPUs (AMD EPYC).", "Together these used 86 vCPU-minutes."]}}